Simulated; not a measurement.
{"title": "Co-reactant's ligand exchange, on amorphous InGaZnO₄ with 6.9 OH per nm²: first TaCl₅ binds at O–H and loses Cl as HCl; and in this step H₂O replaces the grafted group's Cl with OH, releasing HCl", "sort": "co-reactant's ligand exchange", "process": "Steps of this sort occur in a co-reactant's half-cycle of atomic layer deposition. These molecules and this surface are one of many combinations that were calculated for comparison, and need not be a working process.", "equation": "O–TaCl₄* + H₂O → O–TaCl₃(OH)* + HCl", "notation": "A star marks what is bound to the surface. The atoms before a grafted atom count the surface's hydrogens that its ligands have taken, and it may be bonded to more.", "surface": "amorphous InGaZnO₄ with 6.9 OH per nm², carrying the product of O–H* + TaCl₅ → O–TaCl₄* + HCl. Its Ta atom is bonded to one O and one OH of the face's own", "molecules": ["TaCl₅, tantalum pentachloride", "H₂O, water", "HCl, hydrogen chloride"], "series": [{"series": "on several surfaces: first TaCl₅ binds at X–H and loses Cl as HCl; and in this step H₂O replaces the grafted group's Cl with OH, releasing HCl", "what_changes": "the surface", "here": "amorphous InGaZnO₄ with 6.9 OH per nm²"}, {"series": "on amorphous InGaZnO₄ with 6.9 OH per nm²: first MCl₅ binds at O–H and loses Cl as HCl; and in this step H₂O replaces the grafted group's Cl with OH, releasing HCl", "what_changes": "the central atom M", "here": "Ta"}, {"series": "on amorphous InGaZnO₄ with 6.9 OH per nm²: first TaL₅ binds at O–H and loses L as HL; and in this step H₂O replaces the grafted group's L with OH, releasing HL", "what_changes": "the ligand L", "here": "Cl"}], "method": {"slab": "The slab was cut from a glass that the learned potential PET-MAD-S 1.6 quenched from the melt, and that r²SCAN+rVV10 relaxed to zero stress. Its lower part is held, and carries three split water molecules. That potential placed the water, and annealed the slab, and r²SCAN+rVV10 then chose among several forms. This is one patch of 1.2 nm² of one glass, whose sites differ from each other and from other patches'. For this record DFT relaxed all but the 49 held atoms of the slab's 109 (Ga₁₂In₁₂TaZn₁₂H₁₃O₅₅Cl₄), in a periodic cell of 10.83 by 10.76 Å at 88° (1.16 nm²) that is 27.5 Å high.", "dft": "Plane-wave PAW DFT in our DFT code, with a cutoff of 540 eV (around which the plane waves fade out), the Γ point alone, Gaussian smearing of 0.01 eV and a dipole correction. Each gas is one molecule in a box, at the same cutoff. Structures were converged on r²SCAN+rVV10's own forces, to 0.03 eV/Å unless a doubt says otherwise, by our optimiser, in which a learned potential only chooses the next point. Each energy is then a single point with a search for lower electronic states, magnetic ones included. The values in HSE06-D3(BJ), rev-vdW-DF2, RPBE and ωB97M-V are such single points on r²SCAN+rVV10's structures, and not those methods' own minima or saddles. RPBE has no dispersion term, so can put a state that dispersion binds, as it does a large adsorbed molecule, far too high.", "search": "Paths were searched with the potential PET-MAD (PET-MAD-S 1.6, learned from r²SCAN without spin), with D3(BJ) added. From 13 choices of reacting atoms it relaxed 224 poses with the bonds half made, tried to climb from 35 of them to saddles, and drove the bonds from 20 other starts, and found 12 paths, repeats included. The choices were of these sorts: at the grafted Ta, with the molecule's hydrogen going straight to the Cl; at the grafted Ta, with the molecule's proton passed on by an OH bonded to two Zn; at the grafted Ta, with the molecule's proton passed on by an OH bonded to one In and one Zn; at the grafted Ta, with the molecule's proton passed on by an OH bonded to one Ga and one Ta; at the grafted Ta, with the molecule's proton passed on by an OH bonded to one Ga and one In. A second learned potential made 181 further searches for saddles and relaxed 200 poses of the adsorbed gas. The path that is given began as the second potential's proposal. 7 of the lowest paths were then tried in DFT. The record gives one that runs downhill from the gas if there is one, and otherwise the lowest, preferring those without side reactions. Each saddle has a negative curvature in DFT, and was followed down on both sides. A lower path, or another reaction altogether, may exist. Any barrier between the gas and the path's start wasn't searched for in DFT.", "zero_point_terms": "They are harmonic, from the vibrations of 11 atoms at and around the reacting bonds, with all the others held. Each is for r²SCAN+rVV10's own states, and needn't suit a method whose value is between others.", "warnings": "The optimiser's points go through the program's interface for dynamics, which can warn of a trajectory's energy whenever the search jumps to an unrelated structure. A real change of electronic state at a given structure shows against its single point, and is then listed as a doubt."}, "known_errors": ["This sort of step missed our check against measurements. Against 4 measured apparent activation energies, of silanes with silica's OH and of water with Al–CH₃, with zero-point terms added, r²SCAN+rVV10 was off by 0.27 eV on average (31% of their mean size), and too low in 2. On the same structures the error was 0.26 eV (30%) in HSE06-D3(BJ), 0.28 eV (33%) in rev-vdW-DF2, 0.48 eV (56%) in RPBE. Of 5 differences over 0.3 eV between those cases, r²SCAN+rVV10 had the right sign in 3, and was off by 0.45 eV (55%) on average. One reference was measured in supercritical CO₂, and one is our slope through two measured rates. No barrier of a metal precursor, or on a nitride, was checked. As a rough test of energies, one molecule's ligand exchanges in r²SCAN+rVV10 released this share of a whole cycle's measured heat, which includes the film's condensation: 72% for Al₂O₃.", "In 97 random steps of this kind, searched with one potential, a second search with twice the tries found a path more than 0.1 eV lower, or one with no barrier, in 16, where barriers averaged 0.9 eV. Three slower ones hadn't ended, and neither search can find a mechanism that wasn't among its routes.", "On our structures, mostly of non-metals, VASP's single points repeated 133 of r²SCAN+rVV10's barriers to 0.008 eV on average (1% of their mean size), and 159 reaction energies to 0.012 eV (1%). A finer k-mesh moved such values by under 0.01 eV on average (under 1%), and by 0.17 eV at most.", "Energies are electronic ones, extrapolated to no smearing, with no zero-point, thermal or entropy terms and no spin–orbit coupling. They hold for this slab and coverage, and the slab's size wasn't varied for this case."], "doubts": ["Some of these results are doubtful; see the notes after them."], "reacting_bonds": {"site_and_mechanism": "at the grafted Ta, with the molecule's hydrogen going straight to the Cl", "bonds_to_form": ["H111–Cl109", "Ta105–O110"], "bonds_to_break": ["O110–H111"], "bonds_free_to_break_or_stay": ["Ta105–Cl109"]}, "outcome": "Three saddles were found on the path.", "values": [{"quantity": "barrier", "definition": "The energy of saddle 1 less that of the adsorbed complex. It's the path's largest rise from a minimum to a later saddle. The path itself starts 0.49 eV above the latter, and no barrier between those two was calculated. In RPBE, another of the path's saddles or minima gives a larger value, which is the one given.", "eV": {"r²SCAN+rVV10": 1.29, "HSE06-D3(BJ)": 1.24, "rev-vdW-DF2": 1.1, "RPBE": 0.52, "ωB97M-V": 1.23}, "agreement": "The slab's 4 methods with dispersion span 0.19 eV, or 15% of r²SCAN+rVV10's value.", "zero_point_term_to_add_eV": {"r²SCAN+rVV10": -0.04}}, {"quantity": "saddle's energy from the gas", "definition": "The energy of saddle 1 less that of the reactants apart. It's negative where the saddle lies below the gas's level. In RPBE, another of the path's saddles or minima gives a larger value, which is the one given.", "eV": {"r²SCAN+rVV10": 0.09, "HSE06-D3(BJ)": 0.16, "rev-vdW-DF2": 0.15, "RPBE": 0.54, "ωB97M-V": 0.09}, "agreement": "The slab's 4 methods with dispersion agree on the sign, and span 0.07 eV. RPBE, without dispersion, has the same sign as r²SCAN+rVV10.", "zero_point_term_to_add_eV": {"r²SCAN+rVV10": 0.09}}, {"quantity": "reverse barrier, out of an earlier well", "definition": "The energy of saddle 1 less that of intermediate 2. It's the largest such rise on the way back from the path's end. In RPBE and ωB97M-V, another of the path's saddles or minima gives a larger value, which is the one given. Intermediate 2 comes before the step's own change is complete, and from the path's end back to it the largest rise is only 0.02 eV in r²SCAN+rVV10.", "eV": {"r²SCAN+rVV10": 0.46, "HSE06-D3(BJ)": 0.45, "rev-vdW-DF2": 0.46, "RPBE": 0.55, "ωB97M-V": 0.35}, "agreement": "The slab's 4 methods with dispersion span 0.11 eV, or 24% of r²SCAN+rVV10's value.", "zero_point_term_to_add_eV": {"r²SCAN+rVV10": 0.04}}, {"quantity": "adsorption energy", "definition": "The energy of the adsorbed complex less that of the reactants apart. It's negative where the gas binds. The value includes a change of the surface's own, in which Zn60–O61 and Zn75–O99 parted. Only places near the reacting sites were searched.", "eV": {"r²SCAN+rVV10": -1.21, "HSE06-D3(BJ)": -1.08, "rev-vdW-DF2": -0.95, "RPBE": 0.02, "ωB97M-V": -1.14}, "agreement": "The slab's 4 methods with dispersion agree on the sign, and span 0.26 eV, or 21% of r²SCAN+rVV10's value.", "zero_point_term_to_add_eV": {"r²SCAN+rVV10": 0.12}}, {"quantity": "reaction energy", "definition": "The energy of the products apart less that of the reactants apart. It's negative where the step releases energy. The surface after was relaxed from this path's end, and may not be in its lowest form.", "eV": {"r²SCAN+rVV10": 0.11, "HSE06-D3(BJ)": 0.19, "rev-vdW-DF2": 0.12, "RPBE": 0.13, "ωB97M-V": 0.07}, "agreement": "The slab's 4 methods with dispersion agree on the sign, and span 0.12 eV, or 109% of r²SCAN+rVV10's value. RPBE, without dispersion, has the same sign as r²SCAN+rVV10.", "zero_point_term_to_add_eV": {"r²SCAN+rVV10": -0.07}}, {"quantity": "reaction energy before anything leaves", "definition": "The energy of the path's end less that of the reactants apart.", "eV": {"r²SCAN+rVV10": -0.32, "HSE06-D3(BJ)": -0.26, "rev-vdW-DF2": -0.3, "RPBE": 0.0, "ωB97M-V": -0.26}, "agreement": "The slab's 4 methods with dispersion agree on the sign, and span 0.06 eV, or 19% of r²SCAN+rVV10's value.", "zero_point_term_to_add_eV": {"r²SCAN+rVV10": -0.01}}, {"quantity": "desorption energy of what leaves", "definition": "The energy of the products apart less that of the path's end. It includes the surface's relaxation afterwards, and no barrier to it was searched for.", "eV": {"r²SCAN+rVV10": 0.44, "HSE06-D3(BJ)": 0.45, "rev-vdW-DF2": 0.41, "RPBE": 0.14, "ωB97M-V": 0.33}, "agreement": "The slab's 4 methods with dispersion agree on the sign, and span 0.12 eV, or 27% of r²SCAN+rVV10's value. RPBE, without dispersion, has the same sign as r²SCAN+rVV10.", "zero_point_term_to_add_eV": {"r²SCAN+rVV10": -0.06}}], "rate_constants": {"about": "log₁₀ of rates in s⁻¹ over one saddle at one site, by harmonic transition-state theory. Each takes its method's energies, and r²SCAN+rVV10's quantum vibrations of the atoms that the zero-point terms cover, with those under 50 cm⁻¹ raised to that. The spread is that of the methods with dispersion. It isn't the whole error, since tunnelling, other paths, anharmonic motion and the other atoms' entropy are left out. None is given where a barrier is too low for the theory, or from a molecule that the method binds by under 3kT. They haven't been checked against measurements, and aren't rates of growth or etching.", "tables": [{"of": "From the gas over saddle 1. It's for a free site and an ideal gas at 1 Torr, and holds while adsorbed molecules mostly desorb again. None is given where they would mostly fill the site. In RPBE another saddle or minimum gives a larger rise, so there the step is probably slower.", "rates": [{"celsius": 200, "log10_per_second": {"r²SCAN+rVV10": null, "HSE06-D3(BJ)": -0.1, "rev-vdW-DF2": 0.0, "RPBE": -3.4, "ωB97M-V": 0.6}}, {"celsius": 300, "log10_per_second": {"r²SCAN+rVV10": 1.0, "HSE06-D3(BJ)": 0.4, "rev-vdW-DF2": 0.4, "RPBE": -2.4, "ωB97M-V": 0.9}, "spread_in_decades": 0.6}, {"celsius": 400, "log10_per_second": {"r²SCAN+rVV10": 1.2, "HSE06-D3(BJ)": 0.7, "rev-vdW-DF2": 0.8, "RPBE": -1.6, "ωB97M-V": 1.2}, "spread_in_decades": 0.5}]}, {"of": "From the adsorbed complex over saddle 1. The molecule can desorb instead, so this doesn't rank gases by how readily they react. In RPBE another saddle or minimum gives a larger rise, so there the step is probably slower.", "rates": [{"celsius": 100, "log10_per_second": {"r²SCAN+rVV10": -3.5, "HSE06-D3(BJ)": -2.7, "rev-vdW-DF2": -0.9, "RPBE": null, "ωB97M-V": -2.6}, "spread_in_decades": 2.6}, {"celsius": 200, "log10_per_second": {"r²SCAN+rVV10": 0.3, "HSE06-D3(BJ)": 0.9, "rev-vdW-DF2": 2.3, "RPBE": null, "ωB97M-V": 1.0}, "spread_in_decades": 2.0}, {"celsius": 300, "log10_per_second": {"r²SCAN+rVV10": 2.8, "HSE06-D3(BJ)": 3.3, "rev-vdW-DF2": 4.5, "RPBE": null, "ωB97M-V": 3.3}, "spread_in_decades": 1.7}, {"celsius": 400, "log10_per_second": {"r²SCAN+rVV10": 4.5, "HSE06-D3(BJ)": 5.0, "rev-vdW-DF2": 6.0, "RPBE": null, "ωB97M-V": 5.0}, "spread_in_decades": 1.5}]}, {"of": "Backwards from intermediate 2 over saddle 1. In RPBE and ωB97M-V another saddle or minimum gives a larger rise, so there the step is probably slower.", "rates": [{"celsius": 100, "log10_per_second": {"r²SCAN+rVV10": 6.1, "HSE06-D3(BJ)": 6.2, "rev-vdW-DF2": 6.0, "RPBE": null, "ωB97M-V": 8.3}, "spread_in_decades": 2.3}, {"celsius": 200, "log10_per_second": {"r²SCAN+rVV10": 7.7, "HSE06-D3(BJ)": 7.7, "rev-vdW-DF2": 7.6, "RPBE": null, "ωB97M-V": 9.4}, "spread_in_decades": 1.8}, {"celsius": 300, "log10_per_second": {"r²SCAN+rVV10": 8.7, "HSE06-D3(BJ)": 8.8, "rev-vdW-DF2": 8.6, "RPBE": null, "ωB97M-V": 10.1}, "spread_in_decades": 1.5}, {"celsius": 400, "log10_per_second": {"r²SCAN+rVV10": 9.4, "HSE06-D3(BJ)": 9.5, "rev-vdW-DF2": 9.4, "RPBE": null, "ωB97M-V": null}}]}]}, "notes": ["A separate search over sites and conformers found no product of this equation alone that lies more than 0.05 eV below this path's."], "states": {"about": "All of these are r²SCAN+rVV10's, unless a key names another method. An atom's number is its place in the cell, and a bonded neighbour is any atom within about 1.3 times the sum of the covalent radii, which at a saddle can be a mere contact. Energies count from the surface before the step, with any arriving gas far away. An imaginary wavenumber is from DFT's curvature along a direction that the optimiser's model gave, so its size is a lower limit. Stiff vibrations are the harmonic ones above 1300 cm⁻¹, of the atoms around the reacting bonds alone. A slab's gap and edges are those of the whole thin slab at its k-points, surface states and underside included, so they aren't the material's own. Where a molecule has no bound empty level, its LUMO is a state of its box. The dipole is the whole cell's, and is positive where its positive end is on top.", "in_order": [{"state": "the surface before the step", "is": "a minimum", "lengths_Å": {"Ta105–Cl109": 2.32}, "stiff_vibrations_per_cm": [3745], "bonded_neighbours_Å": {"Ta105": "O66 1.82, O97 2.17, Cl107 2.30, Cl109 2.32, Cl106 2.44, Cl108 2.45", "Cl109": "Ta105 2.32"}, "bader_charges_e": {"Ta105": 2.77, "Cl109": -0.57}, "gap_eV": {"r²SCAN+rVV10": 1.86, "HSE06-D3(BJ)": 3.01}, "band_edges_from_the_vacuum_eV": {"r²SCAN+rVV10": {"highest_filled": -6.54, "lowest_empty": -4.68}, "HSE06-D3(BJ)": {"highest_filled": -7.37, "lowest_empty": -4.36}}, "dipole_e_Å": -0.79}, {"state": "the arriving gas", "is": "a molecule of H₂O", "lengths_Å": {"O110–H111": 0.96}, "stiff_vibrations_per_cm": [1642, 3811, 3913], "bonded_neighbours_Å": {"O110": "H111 0.96, H112 0.96", "H111": "O110 0.96"}, "bader_charges_e": {"O110": -1.13, "H111": 0.57}, "homo_lumo_gap_eV": {"r²SCAN+rVV10": 7.22, "HSE06-D3(BJ)": 7.97}}, {"state": "the adsorbed complex", "is": "a minimum off the path, the lowest that was found with the gas whole, which may lie at another site", "energy_eV": -1.21, "lengths_Å": {"O110–H111": 1.0, "O110–H101": 1.66, "H111–O99": 1.72}, "stiff_vibrations_per_cm": [1676, 2998, 3115, 3330], "bonded_neighbours_Å": {"O99": "H100 0.96, In63 2.06", "H101": "O97 1.00", "O110": "H112 0.99, H111 1.00", "H111": "O110 1.00"}, "bader_charges_e": {"O99": -1.24, "H101": 0.66, "O110": -1.28, "H111": 0.64, "sum over the atoms from the gas": -0.02}, "gap_eV": {"r²SCAN+rVV10": 2.24, "HSE06-D3(BJ)": 3.37}, "dipole_e_Å": -0.65, "other_bonds_since_the_reactants": "Ga58–O67, Zn60–Cl108 and O61–Zn73 formed, and Zn60–O61, O67–Zn73 and Zn75–O99 parted"}, {"state": "the path's start", "is": "a minimum", "energy_eV": -0.72, "lengths_Å": {"H111–Cl109": 5.4, "Ta105–O110": 4.67, "O110–H111": 0.98, "Ta105–Cl109": 2.32}}, {"state": "saddle 1", "is": "a saddle", "energy_eV": 0.09, "lengths_Å": {"H111–Cl109": 2.45, "Ta105–O110": 2.7, "O110–H111": 0.96, "Ta105–Cl109": 2.37}, "angles_deg": {"O110–H111–Cl109": 109, "Ta105–Cl109–H111": 78, "H111–O110–Ta105": 102, "Cl109–Ta105–O110": 70}, "imaginary_wavenumber_per_cm": 88, "stiff_vibrations_per_cm": [1621, 3708, 3737, 3837], "bonded_neighbours_Å": {"Ta105": "O66 1.81, O97 2.18, Cl107 2.35, Cl109 2.37, Cl108 2.47, Cl106 2.48", "Cl109": "Ta105 2.37", "O110": "H112 0.96, H111 0.96", "H111": "O110 0.96"}, "bader_charges_e": {"Ta105": 2.78, "Cl109": -0.61, "O110": -1.15, "H111": 0.59}, "gap_eV": {"r²SCAN+rVV10": 1.87, "HSE06-D3(BJ)": 3.02}, "dipole_e_Å": -0.36}, {"state": "intermediate 1", "is": "a minimum", "energy_eV": -0.19, "lengths_Å": {"H111–Cl109": 2.29, "Ta105–O110": 2.22, "O110–H111": 0.97, "Ta105–Cl109": 2.54}}, {"state": "saddle 2", "is": "a saddle", "energy_eV": 0.02, "lengths_Å": {"H111–Cl109": 1.95, "Ta105–O110": 2.2, "O110–H111": 1.01, "Ta105–Cl109": 3.25}, "angles_deg": {"O110–H111–Cl109": 148, "Ta105–Cl109–H111": 52, "H111–O110–Ta105": 100, "Cl109–Ta105–O110": 59}, "imaginary_wavenumber_per_cm": 84, "stiff_vibrations_per_cm": [1570, 2976, 3289, 3783], "bonded_neighbours_Å": {"Ta105": "O66 1.82, O97 2.12, O110 2.20, Cl108 2.35, Cl107 2.37, Cl106 2.39", "Cl109": "none", "O110": "H112 0.97, H111 1.01, Ta105 2.20", "H111": "O110 1.01"}, "bader_charges_e": {"Ta105": 2.82, "Cl109": -0.73, "O110": -1.21, "H111": 0.63}, "gap_eV": {"r²SCAN+rVV10": 1.85, "HSE06-D3(BJ)": 3.0}, "dipole_e_Å": -0.56}, {"state": "intermediate 2", "is": "a minimum", "energy_eV": -0.37, "lengths_Å": {"H111–Cl109": 1.8, "Ta105–O110": 2.14, "O110–H111": 1.05, "Ta105–Cl109": 4.12}, "stiff_vibrations_per_cm": [1593, 2266, 2826, 3798], "bonded_neighbours_Å": {"Ta105": "O66 1.83, O97 2.07, O110 2.14, Cl107 2.31, Cl108 2.34, Cl106 2.42", "Cl109": "none", "O110": "H112 0.96, H111 1.05, Ta105 2.14", "H111": "O110 1.05"}, "bader_charges_e": {"Ta105": 2.85, "Cl109": -0.7, "O110": -1.22, "H111": 0.61}, "gap_eV": {"r²SCAN+rVV10": 1.83, "HSE06-D3(BJ)": 2.99}, "dipole_e_Å": -0.58}, {"state": "saddle 3", "is": "a saddle", "energy_eV": -0.3, "lengths_Å": {"H111–Cl109": 1.44, "Ta105–O110": 2.0, "O110–H111": 1.36, "Ta105–Cl109": 4.13}, "angles_deg": {"O110–H111–Cl109": 171, "Ta105–Cl109–H111": 28, "H111–O110–Ta105": 121, "Cl109–Ta105–O110": 36}, "imaginary_wavenumber_per_cm": 128, "stiff_vibrations_per_cm": [3609, 3768], "bonded_neighbours_Å": {"Ta105": "O66 1.82, O110 2.00, O97 2.15, Cl107 2.31, Cl108 2.38, Cl106 2.45", "Cl109": "H111 1.44", "O110": "H112 0.97, Ta105 2.00", "H111": "Cl109 1.44"}, "bader_charges_e": {"Ta105": 2.86, "Cl109": -0.56, "O110": -1.18, "H111": 0.49}, "gap_eV": {"r²SCAN+rVV10": 1.83, "HSE06-D3(BJ)": 2.99}, "dipole_e_Å": -0.59}, {"state": "the path's end", "is": "a minimum", "energy_eV": -0.32, "lengths_Å": {"H111–Cl109": 1.34, "Ta105–O110": 1.95, "O110–H111": 1.62, "Ta105–Cl109": 4.33}, "stiff_vibrations_per_cm": [2193, 3750, 3794], "bonded_neighbours_Å": {"Ta105": "O66 1.82, O110 1.95, O97 2.17, Cl107 2.31, Cl108 2.42, Cl106 2.46", "Cl109": "H111 1.34", "O110": "H112 0.96, Ta105 1.95", "H111": "Cl109 1.34"}, "bader_charges_e": {"Ta105": 2.86, "Cl109": -0.45, "O110": -1.17, "H111": 0.42}, "gap_eV": {"r²SCAN+rVV10": 1.83, "HSE06-D3(BJ)": 2.98}, "dipole_e_Å": -0.6}, {"state": "the surface after the step", "is": "a minimum", "lengths_Å": {"Ta105–O110": 1.89}, "stiff_vibrations_per_cm": [3734, 3846], "bonded_neighbours_Å": {"Ta105": "O66 1.82, O110 1.89, O97 2.18, Cl107 2.33, Cl108 2.46, Cl106 2.47", "O110": "H112 0.96, Ta105 1.89"}, "bader_charges_e": {"Ta105": 2.86, "O110": -1.15}, "gap_eV": {"r²SCAN+rVV10": 1.84, "HSE06-D3(BJ)": 3.0}, "band_edges_from_the_vacuum_eV": {"r²SCAN+rVV10": {"highest_filled": -6.03, "lowest_empty": -4.18}, "HSE06-D3(BJ)": {"highest_filled": -6.87, "lowest_empty": -3.87}}, "dipole_e_Å": -0.47}, {"state": "the leaving gas", "is": "a molecule of HCl", "lengths_Å": {"H111–Cl109": 1.28}, "stiff_vibrations_per_cm": [2971], "bonded_neighbours_Å": {"Cl109": "H111 1.28", "H111": "Cl109 1.28"}, "bader_charges_e": {"Cl109": -0.29, "H111": 0.29}, "homo_lumo_gap_eV": {"r²SCAN+rVV10": 7.77, "HSE06-D3(BJ)": 8.29}}]}, "structures": {"about": "Positions in Å of the reacting groups and the atoms that hold them, with the vacuum along +z. The slab is periodic in its plane, so two bonded atoms may be printed a cell apart. The minima and saddles are r²SCAN+rVV10's.", "the path's start": "O66 7.30 6.41 17.79; O97 6.16 8.87 17.20; Ta105 5.73 7.11 18.38; Cl106 3.65 8.39 18.70; Cl107 4.93 5.33 19.60; Cl108 4.69 6.24 16.36; Cl109 6.64 8.23 20.19; O110 12.09 5.95 19.06; H111 11.46 6.47 18.52; H112 12.89 6.48 19.12", "saddle 1": "O66 7.33 6.43 17.77; O97 6.24 8.83 17.22; Ta105 5.77 7.08 18.44; Cl106 3.74 8.49 18.61; Cl107 4.45 5.38 19.38; Cl108 4.81 6.30 16.31; Cl109 6.59 8.51 20.15; O110 7.15 5.66 20.28; H111 7.56 6.36 20.81; H112 6.48 5.26 20.85", "saddle 2": "O66 7.33 6.40 17.84; O97 5.96 8.78 17.03; Ta105 5.65 7.01 18.15; Cl106 3.90 8.37 19.05; Cl107 4.59 5.03 18.93; Cl108 4.82 6.30 16.07; Cl109 7.52 9.36 19.40; O110 6.29 6.93 20.26; H111 6.83 7.78 20.31; H112 5.55 7.01 20.87", "saddle 3": "O66 7.32 6.44 17.80; O97 6.10 8.85 17.15; Ta105 5.66 7.06 18.26; Cl106 3.56 8.22 18.72; Cl107 5.00 5.24 19.53; Cl108 4.72 6.22 16.24; Cl109 7.53 10.58 19.35; O110 6.35 8.10 19.83; H111 7.01 9.27 19.65; H112 5.66 8.35 20.47", "the path's end": "O66 7.32 6.42 17.80; O97 6.15 8.82 17.20; Ta105 5.67 7.01 18.29; Cl106 3.61 8.31 18.67; Cl107 4.86 5.13 19.38; Cl108 4.70 6.22 16.22; Cl109 8.05 10.25 19.90; O110 6.29 7.88 19.92; H111 7.34 9.12 19.88; H112 5.63 8.20 20.54"}, "notes_on_the_results": {"doubts": ["The path's start lies 0.49 eV above the adsorbed complex. No path up to it was converged, so a higher saddle may lie there. Or a much easier way may start from that complex.", "By the adsorbed complex, Ga58–O67 formed, and O67–Zn73 parted too. The equation doesn't show that, and the energies include it."]}, "run_times": ["search for the lowest product with the learned potential PET-MAD and D3(BJ), 2 runs (111 to 112 atoms): 322 to 622 s each on 16 vCPUs (AMD EPYC).", "first guesses at the step's saddles with the learned potential PET-MAD and D3(BJ), 2 runs (111 to 112 atoms): 308 to 484 s each on 16 vCPUs (AMD EPYC, Intel Xeon).", "relaxations with a learned potential, and not DFT, 3 runs (109 to 112 atoms): 37 to 46 s each on one shared H100.", "checks of the proposed structures with the learned potential PET-MAD and D3(BJ), 3 runs (111 to 112 atoms): 44 to 240 s each on 8 vCPUs (AMD EPYC, Intel Xeon).", "r²SCAN+rVV10 relaxation in our DFT code, with the learned potential PET-MAD choosing the steps, 15 runs (105 to 112 atoms): 39 to 371 s each on 16 vCPUs (AMD EPYC, Intel Xeon).", "r²SCAN+rVV10 single point in our DFT code, with a search for lower electronic states, 22 runs (105 to 112 atoms): 60 to 244 s each on 16 vCPUs (AMD EPYC, Intel Xeon).", "r²SCAN+rVV10 relaxation of a molecule in our DFT code, with the learned potential PET-MAD choosing the steps, 3 runs (2 to 6 atoms): 12 to 20 s each on 8 vCPUs (AMD EPYC, Intel Xeon).", "r²SCAN+rVV10 single point of a molecule in our DFT code, with a search for lower electronic states, 3 runs (2 to 6 atoms): 15 to 42 s each on 8 vCPUs (AMD EPYC, Intel Xeon).", "search for the step's paths with the learned potential PET-MAD and D3(BJ) (112 atoms): 5,084 s on 16 vCPUs (AMD EPYC).", "searches for saddles and their ends with a learned potential, and not DFT, 3 runs (112 atoms): 41 to 737 s each on one shared H100.", "turning groups about their bonds, with no energies: 3 s on 4 vCPUs (Intel Xeon).", "r²SCAN+rVV10 search for saddles and their ends in our DFT code, with the learned potential PET-MAD choosing the steps (112 atoms): 7,146 s on 16 vCPUs (Intel Xeon).", "rev-vdW-DF2 single point of a molecule in our DFT code, with a search for lower electronic states, 2 runs (2 to 3 atoms): 11 to 27 s each on 8 vCPUs (AMD EPYC, Intel Xeon).", "RPBE single point of a molecule in our DFT code, with a search for lower electronic states, 2 runs (2 to 3 atoms): 6 to 13 s each on 8 vCPUs (AMD EPYC, Intel Xeon).", "HSE06-D3(BJ) single point of a molecule in our DFT code, with a search for lower electronic states, 2 runs (2 to 3 atoms): 12 to 38 s each on 8 vCPUs (AMD EPYC, Intel Xeon).", "ωB97M-V single point of a molecule in our DFT code, with a search for lower electronic states, 2 runs (2 to 3 atoms): 34 to 100 s each on 8 vCPUs (AMD EPYC, Intel Xeon).", "rev-vdW-DF2 single point in our DFT code, with a search for lower electronic states, 2 runs (109 to 112 atoms): 37 to 61 s each on 16 vCPUs (AMD EPYC, Intel Xeon).", "RPBE single point in our DFT code, with a search for lower electronic states, 2 runs (109 to 112 atoms): 29 to 47 s each on 16 vCPUs (AMD EPYC).", "HSE06-D3(BJ) single point in our DFT code, with a search for lower electronic states, 2 runs (109 to 112 atoms): 16 to 22 s each on one H100.", "ωB97M-V single point in our DFT code, with a search for lower electronic states, 2 runs (109 to 112 atoms): 25 to 26 s each on one H100.", "rev-vdW-DF2 single points on 6 structures in our DFT code, with a search for lower electronic states (112 atoms): 482 s on 16 vCPUs (Intel Xeon).", "RPBE single points on 6 structures in our DFT code, with a search for lower electronic states (112 atoms): 204 s on 16 vCPUs (AMD EPYC).", "HSE06-D3(BJ) single points on 6 structures in our DFT code, with a search for lower electronic states (112 atoms): 91 s on one H100.", "ωB97M-V single points on 6 structures in our DFT code, with a search for lower electronic states (112 atoms): 241 s on one H100.", "r²SCAN+rVV10 force constants by finite differences in our DFT code, 8 runs (109 to 112 atoms): 383 to 1,589 s each on 16 vCPUs (AMD EPYC, Intel Xeon).", "r²SCAN+rVV10 force constants by finite differences in our DFT code, 2 runs (2 to 3 atoms): 35 to 60 s each on 8 vCPUs (AMD EPYC, Intel Xeon)."]}